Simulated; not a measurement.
{"formula": "La6Ga11NbO28", "space_group": "C2", "property": "effective masses", "method": {"name": "r²SCAN without spin–orbit coupling or phonons, as the bare bands' conductivity masses, averaged over each edge's carriers at 300 K", "program": "The DFT code and BoltzTraP2 26.3.1"}, "notes": ["A carrier's mass is the harmonic mean over directions.", "The distance to the next band is the least at one k-point, among the states within 0.1 eV of the edge.", "A density-of-states mass gives the effective density of states at 300 K, and can lie under the conductivity mass where a band isn't parabolic.", "The calculated cell is nearly 2 copies of a smaller one. That folds the bands, so the next band can be the same one, brought from another wavevector.", "The remaining notes are on the crystal's structure and ground state.", "In a wide-gap oxide of Ti, V, Nb, Ta, Mo or W, the gap in r²SCAN is typically 0 to 15% below the measured edge of absorption, by our tests."], "caution": "Some of these results are doubtful; see the notes after them.", "values": {"electron_mass_mₑ": 5.4, "electron_masses_by_direction_mₑ": {"along c": 2.9, "along b": 6.4, "normal to the bc plane": 18}, "electron_density_of_states_mass_mₑ": 3.3, "effective_density_of_conduction_states_at_300_K_per_cm3": 1.5e+20, "distance_to_the_next_conduction_band_eV": 0.1, "hole_mass_mₑ": 11, "hole_masses_by_direction_mₑ": {"along b": 5.6, "at 5° from a": 15, "at 5° from the normal to the ab plane": 34}, "hole_density_of_states_mass_mₑ": 10, "effective_density_of_valence_states_at_300_K_per_cm3": 8.3e+20, "distance_to_the_next_valence_band_eV": 0.0}, "structure": {"cell": {"a": 17.583, "b": 8.239, "c": 10.249, "beta": 125.61}, "sites": [["La", "2a", 0, 0, 0], ["La", "2b", 0, 0.9855, 0.5], ["La", "4c", 0.21, 0.6293, 0.2093], ["La", "4c", 0.2141, 0.6296, 0.7145], ["Ga", "2a", 0, 0.4182, 0], ["Ga", "4c", 0.0039, 0.6563, 0.2448], ["Ga", "4c", 0.1187, 0.2954, 0.363], ["Ga", "4c", 0.1218, 0.3008, 0.8783], ["Ga", "4c", 0.1642, 0.9199, 0.8986], ["Ga", "4c", 0.1688, 0.9156, 0.4028], ["Nb", "2b", 0, 0.4164, 0.5], ["O", "4c", 0.0364, 0.2376, 0.9149], ["O", "4c", 0.0414, 0.2368, 0.4256], ["O", "4c", 0.0687, 0.57, 0.453], ["O", "4c", 0.0695, 0.8009, 0.7272], ["O", "4c", 0.073, 0.5612, 0.9512], ["O", "4c", 0.0771, 0.8004, 0.2244], ["O", "4c", 0.1073, 0.4557, 0.2303], ["O", "4c", 0.1103, 0.445, 0.7265], ["O", "4c", 0.1541, 0.1193, 0.8079], ["O", "4c", 0.1553, 0.1136, 0.3063], ["O", "4c", 0.1655, 0.9141, 0.5755], ["O", "4c", 0.1683, 0.9206, 0.0785], ["O", "4c", 0.2254, 0.3363, 0.5719], ["O", "4c", 0.2311, 0.3375, 0.0806]], "relaxed_in": "r²SCAN", "starting_structure": "a calculated one from the Materials Project"}, "ground_state": {"method": "r²SCAN", "program": "dft", "energy_above_hull_meV_per_atom": 6, "magnetic_order": "none"}, "notes_on_the_results": {"notes": ["The remaining notes are on the crystal's structure and ground state.", "The crystal's relaxation began in space group P1 with 46 atoms in the primitive cell, and ended within 0.03 Å of the higher symmetry of space group C2.", "Learned potentials relaxed some other structures of this formula and put them higher, and DFT didn't calculate them, so one may still be lower."], "on_the_method": {"known_error": "We have no test on bands as narrow as its electrons' and holes', whose masses depend strongly on the functional, and whose real carriers often hop as small polarons."}}, "run_times": {"this_property": ["r²SCAN single point with band energies, 6 runs (46 atoms, 3×3×3 k-mesh): from 19 s (bands at 1 k-point) to 5.8 min (bands at 320 k-points) on 16 vCPUs (AMD EPYC), summing to 16 min.", "BoltzTraP2, band interpolation and Boltzmann transport (46 atoms, 14 bands, 339 irreducible k-points): 5 s on 4 vCPUs (AMD EPYC).", "Together these used 4.3 vCPU-hours."]}}